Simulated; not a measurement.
{"series": "The ions of Rh(Me-amd)L (L neutral), in the gas", "what_changes": "the ligand L", "about": "These values are gathered from the members' own records, and the series may have further members that aren't given here. A pair of members is compared in the methods that have both. The methods disagree on it if two put it in opposite orders, each by more than any stated margin, and it's otherwise too close to tell if one is within that margin. Signs are counted likewise. A percentage is null where the mean size is within the margin. Agreement between methods doesn't show that they're right.", "quantities": [{"quantity": "the vertical ionisation energy, in eV", "methods_and_checks": ["Single points in PySCF, in a triple-zeta basis with diffuse functions (quadruple zeta for CCSD(T)), on ωB97X-D3(BJ) structures, with a shared spin–orbit shift and, unless the value is vertical, zero-point energy. A member may never have been made. The check that follows covers only the members that are marked as within it. On 24 measured vertical ionisation energies of transition metals' compounds (d⁰ and d¹⁰ halides and oxides, metallocenes and two carbonyls), ωB97M-V is off by a mean of 0.22 eV (2.3%), which passes the limit of 5% that was set beforehand, as do its trends."], "members": [{"member": "Rh(Me-amd)(cod) (L = cod, 1,5-cyclooctadiene)", "ωB97M-V": 6.82, "PBE0-D3(BJ)": 6.69, "r²SCAN-D4": 6.64, "B2GP-PLYP-D3(BJ)": 7.07}, {"member": "Rh(Me-amd)(C2H4) (L = C2H4, ethylene)", "note": "In B2GP-PLYP-D3(BJ), Rh(Me-amd)(C2H4)⁺ at the neutral's structure slid away from the electronic state that it started in.", "ωB97M-V": 6.79, "PBE0-D3(BJ)": 6.65, "r²SCAN-D4": 6.53, "B2GP-PLYP-D3(BJ)": 6.91}, {"member": "Rh(Me-amd)(CO) (L = CO, carbonyl)", "note": "In B2GP-PLYP-D3(BJ), Rh(Me-amd)(CO)⁺ at the neutral's structure slid away from the electronic state that it started in.", "ωB97M-V": 7.17, "PBE0-D3(BJ)": 7.08, "r²SCAN-D4": 7.0, "B2GP-PLYP-D3(BJ)": 7.39}], "agreement": {"margin": 0.05, "all methods": {"on_each_member's_sign": {"agree": 3, "disagree": 0}, "on_each_pair's_order": {"agree": 2, "disagree": 0, "too_close_to_tell": 1}}, "PBE0-D3(BJ) against ωB97M-V": {"on_each_member's_sign": {"agree": 3, "disagree": 0}, "on_each_pair's_order": {"agree": 2, "disagree": 0, "too_close_to_tell": 1}, "mean_difference": -0.12, "mean_absolute_difference_as_percent_of_the_mean_size": 1.7, "mean_absolute_difference_in_changes_between_members_as_percent_of_their_mean_size": 13.2}, "r²SCAN-D4 against ωB97M-V": {"on_each_member's_sign": {"agree": 3, "disagree": 0}, "on_each_pair's_order": {"agree": 2, "disagree": 0, "too_close_to_tell": 1}, "mean_difference": -0.203, "mean_absolute_difference_as_percent_of_the_mean_size": 2.9, "mean_absolute_difference_in_changes_between_members_as_percent_of_their_mean_size": 23.7}, "B2GP-PLYP-D3(BJ) against ωB97M-V": {"on_each_member's_sign": {"agree": 3, "disagree": 0}, "on_each_pair's_order": {"agree": 2, "disagree": 0, "too_close_to_tell": 1}, "mean_difference": 0.197, "mean_absolute_difference_as_percent_of_the_mean_size": 2.8, "mean_absolute_difference_in_changes_between_members_as_percent_of_their_mean_size": 34.2}}}, {"quantity": "the adiabatic ionisation energy, in eV", "methods_and_checks": ["Single points in PySCF, in a triple-zeta basis with diffuse functions (quadruple zeta for CCSD(T)), on ωB97X-D3(BJ) structures, with a shared spin–orbit shift and, unless the value is vertical, zero-point energy. A member may never have been made. Each ion has the lowest form that any start reached. Other isomers weren't searched for, and may lie lower. The check that follows covers only the members that are marked as within it. On 23 measured adiabatic ionisation energies of transition metals' compounds (small oxides, carbonyls, Cp compounds and three monofluorides), ωB97M-V is off by a mean of 0.22 eV (2.9%), which passes the limit of 5% that was set beforehand, as do its trends."], "members": [{"member": "Rh(Me-amd)(cod) (L = cod, 1,5-cyclooctadiene)", "ωB97M-V": 6.41, "PBE0-D3(BJ)": 6.32, "r²SCAN-D4": 6.29, "B2GP-PLYP-D3(BJ)": 6.84}, {"member": "Rh(Me-amd)(C2H4) (L = C2H4, ethylene)", "ωB97M-V": 6.48, "PBE0-D3(BJ)": 6.35, "r²SCAN-D4": 6.28, "B2GP-PLYP-D3(BJ)": 6.53}, {"member": "Rh(Me-amd)(CO) (L = CO, carbonyl)", "ωB97M-V": 6.83, "PBE0-D3(BJ)": 6.78, "r²SCAN-D4": 6.76, "B2GP-PLYP-D3(BJ)": 6.96}], "agreement": {"margin": 0.05, "all methods": {"on_each_member's_sign": {"agree": 3, "disagree": 0}, "on_each_pair's_order": {"agree": 2, "disagree": 1}}, "PBE0-D3(BJ) against ωB97M-V": {"on_each_member's_sign": {"agree": 3, "disagree": 0}, "on_each_pair's_order": {"agree": 2, "disagree": 0, "too_close_to_tell": 1}, "mean_difference": -0.09, "mean_absolute_difference_as_percent_of_the_mean_size": 1.4, "mean_absolute_difference_in_changes_between_members_as_percent_of_their_mean_size": 19.0}, "r²SCAN-D4 against ωB97M-V": {"on_each_member's_sign": {"agree": 3, "disagree": 0}, "on_each_pair's_order": {"agree": 2, "disagree": 0, "too_close_to_tell": 1}, "mean_difference": -0.13, "mean_absolute_difference_as_percent_of_the_mean_size": 2.0, "mean_absolute_difference_in_changes_between_members_as_percent_of_their_mean_size": 31.0}, "B2GP-PLYP-D3(BJ) against ωB97M-V": {"on_each_member's_sign": {"agree": 3, "disagree": 0}, "on_each_pair's_order": {"agree": 2, "disagree": 1}, "mean_difference": 0.203, "mean_absolute_difference_as_percent_of_the_mean_size": 3.1, "mean_absolute_difference_in_changes_between_members_as_percent_of_their_mean_size": 90.5}}}, {"quantity": "the adiabatic electron affinity, in eV", "methods_and_checks": ["Single points in PySCF, in a triple-zeta basis with diffuse functions (quadruple zeta for CCSD(T)), on ωB97X-D3(BJ) structures, with a shared spin–orbit shift and, unless the value is vertical, zero-point energy. A member may never have been made. Each ion has the lowest form that any start reached. Other isomers weren't searched for, and may lie lower. The check that follows covers only the members that are marked as within it. On 36 measured adiabatic electron affinities of transition metals' compounds (mostly oxides and carbonyls, with only two halides), ωB97M-V is off by a mean of 0.20 eV (9.8%), which passes the limit of 12% that was set beforehand, as do its trends."], "members": [{"member": "Rh(Me-amd)(cod) (L = cod, 1,5-cyclooctadiene)", "note": "In ωB97M-V the anion lies above the neutral and a free electron, so it's at best metastable.", "ωB97M-V": -0.31, "PBE0-D3(BJ)": -0.3, "r²SCAN-D4": -0.24, "B2GP-PLYP-D3(BJ)": -0.33}, {"member": "Rh(Me-amd)(C2H4) (L = C2H4, ethylene)", "ωB97M-V": 0.77, "PBE0-D3(BJ)": 0.72, "r²SCAN-D4": 0.73, "B2GP-PLYP-D3(BJ)": 0.71}, {"member": "Rh(Me-amd)(CO) (L = CO, carbonyl)", "ωB97M-V": 1.04, "PBE0-D3(BJ)": 1.11, "r²SCAN-D4": 1.23, "B2GP-PLYP-D3(BJ)": 1.28}], "agreement": {"margin": 0.05, "all methods": {"on_each_member's_sign": {"agree": 3, "disagree": 0}, "on_each_pair's_order": {"agree": 3, "disagree": 0}}, "PBE0-D3(BJ) against ωB97M-V": {"on_each_member's_sign": {"agree": 3, "disagree": 0}, "on_each_pair's_order": {"agree": 3, "disagree": 0}, "mean_difference": 0.01, "mean_absolute_difference_as_percent_of_the_mean_size": 6.1, "mean_absolute_difference_in_changes_between_members_as_percent_of_their_mean_size": 8.9}, "r²SCAN-D4 against ωB97M-V": {"on_each_member's_sign": {"agree": 3, "disagree": 0}, "on_each_pair's_order": {"agree": 3, "disagree": 0}, "mean_difference": 0.0733, "mean_absolute_difference_as_percent_of_the_mean_size": 14.2, "mean_absolute_difference_in_changes_between_members_as_percent_of_their_mean_size": 17.0}, "B2GP-PLYP-D3(BJ) against ωB97M-V": {"on_each_member's_sign": {"agree": 3, "disagree": 0}, "on_each_pair's_order": {"agree": 3, "disagree": 0}, "mean_difference": 0.0533, "mean_absolute_difference_as_percent_of_the_mean_size": 15.1, "mean_absolute_difference_in_changes_between_members_as_percent_of_their_mean_size": 22.2}}}, {"quantity": "the peak of the total cross section for ionisation by electrons, in Å²", "methods_and_checks": ["The binary-encounter-Bethe (BEB) model, on PySCF's Hartree–Fock orbitals with its threshold moved to DFT's ionisation energy, or on G₀W₀'s levels from ωB97X-D3(BJ). Both have core potentials beyond Ne. On 1 measured peak cross section of a transition metal's compound, BEB on Hartree–Fock's levels is off by 0.30 Å² (2.0%), but that is too few to judge."], "members": [{"member": "Rh(Me-amd)(cod) (L = cod, 1,5-cyclooctadiene)", "BEB on Hartree–Fock's levels": 39.5, "BEB on G₀W₀'s levels": 47.0}, {"member": "Rh(Me-amd)(C2H4) (L = C2H4, ethylene)", "BEB on Hartree–Fock's levels": 25.8, "BEB on G₀W₀'s levels": 30.8}, {"member": "Rh(Me-amd)(CO) (L = CO, carbonyl)", "BEB on Hartree–Fock's levels": 22.5, "BEB on G₀W₀'s levels": 26.7}], "agreement": {"BEB on G₀W₀'s levels against BEB on Hartree–Fock's levels": {"on_each_member's_sign": {"agree": 3, "disagree": 0}, "on_each_pair's_order": {"agree": 3, "disagree": 0}, "mean_difference": 5.57, "mean_absolute_difference_as_percent_of_the_mean_size": 19.0, "mean_absolute_difference_in_changes_between_members_as_percent_of_their_mean_size": 19.4}}}, {"quantity": "the mean static electronic polarisability, in Å³", "methods_and_checks": ["ωB97M-V without its VV10 term, in PySCF, with all electrons in x2c-TZVPPall and diffuse functions. The polarisability is the electronic part alone, from the dipole in small static fields. The check that follows covers only the members that are marked as within it. On 16 measured polarisabilities (of hydrides, halides, three metallocenes and OsO4), ωB97M-V is off by a mean of 0.31 Å³ (3.6%), which passes the limit of 6% that was set beforehand, as do its trends."], "members": [{"member": "Rh(Me-amd)(cod) (L = cod, 1,5-cyclooctadiene)", "ωB97M-V": 28.0}, {"member": "Rh(Me-amd)(C2H4) (L = C2H4, ethylene)", "ωB97M-V": 19.1}, {"member": "Rh(Me-amd)(CO) (L = CO, carbonyl)", "ωB97M-V": 17.6}]}]}